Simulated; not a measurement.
{"formula": "K2LiSbBr6", "space_group": "R-3", "property": "relaxed structure and formation energy", "method": {"name": "r²SCAN+rVV10", "program": "dft"}, "notes": ["The values with spin–orbit coupling rest on a further run, with no atom moved. All the others leave it out.", "The hull is built from a list of measured and predicted phases of these elements, in the same method. Most of those were relaxed by a learned potential and then loosely by DFT, which in a few left the potential's cell as it was.", "The formation energy is relative to bcc K, bcc Li, rhombohedral Sb and solid Br₂.", "The gap of a halide in r²SCAN+rVV10 is typically 25 to 35% too narrow, by our tests.", "With spin–orbit coupling a gap in r²SCAN+rVV10 is usually too narrow, so it needn't be nearer the real one than the gap without."], "values": {"formation_energy_eV_per_atom": -1.4, "energy_above_hull_meV_per_atom": 30, "cohesive_energy_eV_per_atom": 2.91, "band_gap_eV": 2.95, "gap_is_direct": false, "least_direct_gap_eV": 3.12, "density_g_per_cm3": 3.68, "volume_Å3_per_atom": 31.0, "magnetic_order": "none", "formation_energy_with_spin_orbit_eV_per_atom": -1.393, "band_gap_with_spin_orbit_eV": 2.76, "least_direct_gap_with_spin_orbit_eV": 3.03, "dimensions_of_bonding": 3, "is_polar": false, "nearest_neighbours_Å": {"Li–Br": 2.71, "Sb–Br": 2.8, "K–Br": 3.25}, "neighbours": {"K": "9 Br (3 at 3.25, 3 at 3.64 and 3 at 3.96 Å) [3 more Br at 4.46 Å]", "Li": "6 Br at 2.71 Å [LiBr₆ octahedron, angles 87 to 93°]", "Sb": "6 Br at 2.80 Å [SbBr₆ octahedron]", "Br": "1 Li at 2.71 Å, 1 Sb at 2.80 Å and 3 K (1 at 3.25, 1 at 3.64 and 1 at 3.96 Å)"}, "lowest_mixture_of_other_formulas": [{"formula": "K3Sb2Br9", "space_group": "P2_1/c", "share_of_atoms": 0.7, "formation_energy_eV_per_atom": -1.264, "structure_is_by_analogy": true}, {"formula": "LiBr", "space_group": "Fm-3m", "share_of_atoms": 0.2, "formation_energy_eV_per_atom": -1.736, "structure_is_from": "the Materials Project"}, {"formula": "KBr", "space_group": "Fm-3m", "share_of_atoms": 0.1, "formation_energy_eV_per_atom": -1.979, "structure_is_from": "the Materials Project"}], "energy_above_that_mixture_meV_per_atom": 30}, "structure": {"cell": {"a": 7.693, "c": 18.144}, "sites": [["K", "6c", 0, 0, 0.2382], ["Li", "3a", 0, 0, 0], ["Sb", "3b", 0, 0, 0.5], ["Br", "18f", 0.0042, 0.423, 0.7481]], "relaxed_in": "r²SCAN+rVV10", "before_relaxation": {"source": "a calculated one from the Alexandria database", "space_group": "R3", "cell": {"a": 7.826, "c": 21.585}, "sites": [["K", "3a", 0, 0, 0], ["K", "3a", 0, 0, 0.499], ["Li", "3a", 0, 0, 0.7209], ["Sb", "3a", 0, 0, 0.2971], ["Br", "9b", 0.0105, 0.6116, 0.0528], ["Br", "9b", 0.0756, 0.3533, 0.8949]]}}, "notes_on_the_results": {"notes": ["DFT reaches this structure both by itself and after a learned potential has taken the relaxation's first steps. No distortion of lower symmetry was looked for, except any that an order of spins or orbitals brings, so the crystal may be unstable against one.", "The crystal's relaxation began in space group R3 with 10 atoms in the primitive cell, and ended within 0.03 Å of the higher symmetry of space group R-3.", "Through its 6 Br, Li shares corners with 6 Sb. Through its 6 Br, Sb shares corners with 6 Li. That count leaves out K.", "Another structure of this formula, one from the Materials Project in space group Fm-3m, lies 30 meV per atom above the crystal.", "No moments survive from a start with parallel spins.", "The band gap is indirect, from the zone-boundary point k = (0, 0.5, 1) to the zone-boundary point k = (0.5, 0, 0.5). The least direct gap lies at the zone-boundary point k = (0, 0, 1.5). Here k is in the reciprocal axes of the conventional cell."], "on_the_method": {"known_error": "On compounds with a large volume per atom in our tests, it missed measured formation enthalpies by 0.06 eV per atom and volumes by 1.7% on average. Its competing phases and elements may have used any of our builds. Put on one zero, their energies agreed within 0.13 meV per atom in nine of ten, but about one magnetic run in fifty ended in another state."}}, "run_times": {"relaxation_and_ground_state": ["The learned potential PET-MAD, first guess at the structure, which DFT may not use (10 atoms): 10 s on 4 vCPUs (AMD EPYC).", "r²SCAN+rVV10 single point, 3 runs (10 atoms, 3×3×3 k-mesh): from 8 s to 28 s (spin-polarised) on 4 vCPUs (Intel Xeon), summing to 58 s.", "r²SCAN+rVV10 relaxation, 3 runs (10 atoms): from 10 s (3×3×3 k-mesh, 2 steps) to 30 s (3×3×3 k-mesh, 10 steps) on 4 vCPUs (Intel Xeon), summing to 67 s.", "r²SCAN+rVV10 relaxation (10 atoms, 5×5×5 k-mesh, 2 steps): 7 s on 16 vCPUs (Intel Xeon).", "r²SCAN+rVV10 single point with band energies, 2 runs (10 atoms, 3×3×3 k-mesh): 12 s (bands at 17 k-points) and 18 s (bands at 42 k-points) on 4 vCPUs (Intel Xeon).", "r²SCAN+rVV10+SOC single point with band energies, 2 runs (10 atoms, 3×3×3 k-mesh): 8 s (with a search for the band edges over many further k-points) and 11 s (bands at 9 k-points) on 16 vCPUs (Intel Xeon).", "Together these used 18 vCPU-minutes."]}}